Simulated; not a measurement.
{"film": "amorphous In–Ga–Zn oxide (In:Ga:Zn = 2:1:2)", "defect": "an oxygen vacancy", "method": "Plane-wave PAW DFT in VASP 6.6.1, with the potentials In_d, Ga_d_GW, Zn, O and H, at 450 eV, in a periodic amorphous cell of about 72 metal atoms, made self-consistent at the one k-point (¼, ¼, ¼). Each run begins with a rough one in PBEsol, which in a charged cell gives a BRMIX warning, as it starts from neutral atoms. Every run is a single point at a structure that r²SCAN relaxed in our DFT code, in a cell that a learned potential had quenched. A defect's structure is a minimum from a search about one site. It needn't be the lowest there, nor its charge the stable one. The cell has one defect for about 100 O, and a uniform background cancels any charge. Its O are matched to the perfect film's by the least movement, which also names any vacant site, and a distance from the defect is from the nearest of that site and its H. The O K edge is the absorption of X-rays by one O's 1s electron, in the dipole approximation, as the mean of three polarisations. The cell is made self-consistent, without spin, with a whole 1s electron or half of one taken from that O and from the cell, in the meta-GGA r²SCAN or LAK. With that density held, the empty levels are found at four special k-points. A line's energy is its level, plus the cost in total energy of the whole hole in the same functional, plus one constant for each method, which puts crystalline ZnO's highest peak at 537.6 eV, the median of seven published spectra, which span 1.1 eV. Lines are Gaussians, 1 eV wide at half height, and there are no vibrations or excitations of a second electron. Everything is for 528 to 548 eV. The edge is where the cross-section first reaches 0.25 Mb, the mean energy is weighted by it, and a peak is a maximum that stands out by 3% of the highest. An initial-state shift is the depth of r²SCAN's 1s level with no hole, less the mean in the perfect cell. For that, the levels of the half of the atoms that lie furthest from the defect are aligned with the perfect cell's. The O is the hydroxyl's, or at a vacancy the one within 4 Å whose level the vacancy changes most, up or down. It's compared with the O at the same site of the perfect film. A film's spectrum would be the mean over all its O. In, Ga and Zn count as bonded to O within 2.65, 2.35 and 2.5 Å, and to H within 2.45, 2.2 and 2.25, and H to O within 1.3.", "film's_making": "The film is modelled by 7 cubic, periodic and stoichiometric cells of 161 atoms, with no surface and no hydrogen of their own. A learned potential cooled each from a melt, at 10 K/ps from 1,900 to 700 K, at no pressure. 1 more of this film's cells was dropped for beginning to crystallise. r²SCAN relaxed the cells to zero pressure, though a cube keeps a shear stress of about 1 GPa, and aged them: it put a vacancy (neutral, and +2) or a proton at each O, or a hydride beside each metal atom, relaxed, undid that and relaxed again, and kept any form that was over 0.04 eV lower with no O–O or metal–metal bond. A wider search can still find lower ones. A sputtered or ALD film isn't made so, and its structure may differ.", "known_errors": "At three sites in r²SCAN with a whole hole, a 3×3×3 mesh in place of the four k-points changed the cross-section by 1% on average, and moved the edge and peaks by at most 0.1 eV, though a faint peak can come or go. No larger cell was tried, and no second code has repeated a spectrum.", "lab_check": "Six measured peaks of crystalline β-Ga₂O₃, In₂O₃ and Mg(OH)₂ were compared with our nearest ones. On the scale that we had fixed beforehand, from the highest peaks of ZnO and MgO, r²SCAN's with a whole hole were 1.0 eV off on average, or 30% of the peaks' spacing, which misses our bar of 15%. That matched different peaks of MgO, so after seeing the spectra we set the scale here on ZnO alone. On it the miss is 0.5 eV (15%) with a whole hole in either functional, which is no fresh test. Half a hole does as well on the oxides, but gives no separate first peak in the hydroxide. The heights weren't checked, and we found no measured spectrum of a film like these or of a defect.", "series": "O K edges: oxygen vacancies in amorphous In–Ga–Zn oxide (In:Ga:Zn = 2:1:2)", "cell": {"name": "cell 5, site 157", "atoms_with_no_defect": "In28 Ga14 Zn28 O91", "side_Å": 12.76, "film's_density_g/cm³": 6.03}, "charge": "0", "metals_about_the_vacant_site_in_the_perfect_film": "InGaZn", "atoms_within_4_Å_of_the_defect_or_described_below,_by_their_numbers_in_this_cell,_xyz_in_Å": "the vacant site: 0.00 0.00 0.00; Ga 32: -0.48 0.43 -1.46; In 12: 1.33 -0.92 0.10; Zn 47: 0.88 1.71 0.52; O 137: -1.82 1.63 -1.08; O 138: 0.80 -2.04 1.75; O 78: 1.28 1.13 2.33; O 103: 1.21 -1.92 -1.81; O 151: -1.39 -0.92 -2.46; O 106: 2.11 2.30 -0.78; O 97: 0.29 1.11 -3.01; In 9: 0.43 -0.60 3.22; O 102: -0.32 3.19 0.97; Zn 42: -2.24 2.54 0.57; O 98: -1.63 -1.41 2.69; O 107: 3.33 -0.82 0.35; Ga 35: -0.51 -2.68 -2.19; O 76: -3.33 -0.77 0.77; In 13: -2.31 -2.75 1.11; O 74: -1.84 -3.14 -0.96; Ga 39: -2.95 -0.06 2.42", "O": "atom 151", "is": "the most changed O within 4 Å", "neighbours_(and_how_many_O_each_metal_has)": "Ga at 1.91 Å (3 O), Ga at 1.98 Å (5 O), Zn at 2.03 Å (4 O), In at 2.29 Å (6 O)", "from_the_defect_Å": 2.97, "in_the_perfect_film": "Ga at 1.88 Å (4 O), Ga at 1.90 Å (4 O), Zn at 2.04 Å (4 O), In at 2.29 Å (5 O)", "moved_from_there_Å": 0.22, "initial-state_shift_in_r²SCAN_eV": 0.43, "of_which_the_change_from_the_perfect_film_eV": -0.41, "absorption_in_the_perfect_film": {"cross-section_in_Mb_at_every_0.5_eV_from_528_eV": {"r²SCAN, whole hole": "0.00 0.00 0.00 0.00 0.00 0.00 0.00 0.01 0.05 0.14 0.28 0.50 0.81 0.97 1.04 1.13 1.03 0.89 0.94 1.04 0.97 0.88 0.86 0.79 0.65 0.52 0.44 0.44 0.42 0.37 0.36 0.38 0.39 0.38 0.35 0.31 0.33 0.36 0.35 0.36 0.39", "r²SCAN, half a hole": "0.00 0.00 0.00 0.00 0.00 0.00 0.01 0.04 0.10 0.18 0.31 0.48 0.66 0.77 0.92 1.05 1.03 0.98 1.02 1.11 1.11 1.14 1.21 1.14 0.91 0.69 0.61 0.59 0.55 0.49 0.48 0.48 0.47 0.45 0.40 0.39 0.41 0.39 0.39 0.43 0.45", "LAK, whole hole": "0.00 0.00 0.00 0.00 0.00 0.00 0.00 0.01 0.05 0.15 0.29 0.53 0.85 0.97 1.02 1.07 0.97 0.84 0.90 0.97 0.90 0.83 0.83 0.78 0.63 0.49 0.42 0.43 0.41 0.36 0.35 0.36 0.38 0.37 0.34 0.32 0.34 0.35 0.34 0.35 0.38"}, "peaks_in_eV_(and_Mb)": {"r²SCAN, whole hole": "535.5 (1.13), 537.5 (1.04)", "r²SCAN, half a hole": "535.6 (1.05), 539.1 (1.21)", "LAK, whole hole": "535.4 (1.07), 537.4 (0.97)"}, "edge_eV": {"r²SCAN, whole hole": 532.9, "r²SCAN, half a hole": 532.79, "LAK, whole hole": 532.87}, "mean_energy_eV": {"r²SCAN, whole hole": 538.88, "r²SCAN, half a hole": 539.25, "LAK, whole hole": 538.87}}, "absorption_with_the_defect": {"cross-section_in_Mb_at_every_0.5_eV_from_528_eV": {"r²SCAN, whole hole": "0.00 0.00 0.00 0.00 0.00 0.00 0.02 0.07 0.21 0.46 0.74 0.87 0.88 0.82 0.72 0.67 0.66 0.67 0.66 0.64 0.59 0.68 0.82 0.85 0.84 0.87 0.79 0.62 0.51 0.50 0.51 0.47 0.41 0.37 0.35 0.35 0.33 0.29 0.32 0.36 0.38", "r²SCAN, half a hole": "0.00 0.00 0.00 0.00 0.00 0.02 0.06 0.14 0.27 0.52 0.78 0.87 0.88 0.81 0.76 0.77 0.75 0.69 0.68 0.64 0.66 0.81 0.92 0.92 0.99 1.06 0.99 0.82 0.73 0.71 0.65 0.57 0.51 0.46 0.46 0.41 0.34 0.35 0.40 0.42 0.45", "LAK, whole hole": "0.00 0.00 0.00 0.00 0.00 0.00 0.02 0.08 0.23 0.48 0.74 0.87 0.88 0.78 0.66 0.61 0.63 0.64 0.63 0.60 0.56 0.67 0.81 0.81 0.79 0.83 0.76 0.60 0.50 0.49 0.50 0.46 0.40 0.36 0.35 0.36 0.32 0.29 0.32 0.36 0.38"}, "peaks_in_eV_(and_Mb)": {"r²SCAN, whole hole": "533.8 (0.89), 540.5 (0.87)", "r²SCAN, half a hole": "533.8 (0.89), 540.5 (1.06)", "LAK, whole hole": "533.8 (0.89), 536.4 (0.64), 539.2 (0.82), 540.5 (0.83)"}, "edge_eV": {"r²SCAN, whole hole": 532.1, "r²SCAN, half a hole": 531.93, "LAK, whole hole": 532.05}, "mean_energy_eV": {"r²SCAN, whole hole": 538.95, "r²SCAN, half a hole": 539.17, "LAK, whole hole": 538.95}}, "change_from_the_perfect_film_eV": {"edge": {"r²SCAN, whole hole": -0.79, "r²SCAN, half a hole": -0.86, "LAK, whole hole": -0.82}, "mean energy": {"r²SCAN, whole hole": 0.07, "r²SCAN, half a hole": -0.07, "LAK, whole hole": 0.08}}, "run_times": ["r²SCAN ground state, with core levels and field gradients, in VASP, 2 runs (160 to 161 atoms): 534 to 564 s each on 16 vCPUs (AMD EPYC, Intel Xeon).", "r²SCAN single point with a core hole, and its absorption at that density, in VASP, 2 runs (160 to 161 atoms): 2,171 to 2,699 s each on 16 vCPUs (AMD EPYC, Intel Xeon).", "r²SCAN single point with half a core hole, and its absorption at that density, in VASP, 2 runs (160 to 161 atoms): 1,923 to 2,103 s each on 16 vCPUs (AMD EPYC, Intel Xeon).", "LAK single point with a core hole, and its absorption at that density, in VASP, 2 runs (160 to 161 atoms): 1,490 to 1,935 s each on 16 vCPUs (AMD EPYC, Intel Xeon).", "LAK ground state, with core levels and field gradients, in VASP, 2 runs (160 to 161 atoms): 592 to 632 s each on 16 vCPUs (Intel Xeon)."]}